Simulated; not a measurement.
{"formula": "Sc4SbPTe2", "space_group": "P2/m", "property": "plasma frequency and Fermi velocity", "method": {"name": "r²SCAN", "program": "The DFT code and BoltzTraP2 26.3.1", "known_error": "In our tests on 28 metals, its plasma frequencies missed the measured ones by 13% in the median and were mostly too high, most of all in the magnets Fe and FeSn, at 1.7 and 2.6 times the measured."}, "notes": ["BoltzTraP2 interpolated the bands from 793 irreducible k-points. The sums over the Fermi surface are at 300 K, without spin–orbit coupling. The plasma frequency is Drude's, unscreened. All electrons are taken to have one mean free path λ, which isn't calculated. Correlations that make electrons heavier are left out."], "structure": {"cell": {"a": 7.042, "b": 4.026, "c": 7.101, "beta": 109.08}, "sites": [["Sc", "2m", 0.2809, 0, 0.7867], ["Sc", "2n", 0.2636, 0.5, 0.2231], ["Sb", "1a", 0, 0, 0], ["P", "1e", 0.5, 0.5, 0], ["Te", "1f", 0, 0.5, 0.5], ["Te", "1g", 0.5, 0, 0.5]], "relaxed_in": "r²SCAN", "starting_structure": "a calculated one from the Alexandria database"}, "values": {"plasma_frequency_eV": 3.16, "rms_fermi_velocity_1e5_m_per_s": 4.23, "resistivity_times_mean_free_path_1e-16_ohm_m2": 21.9, "lowest_plasma_frequency_eV": 2.56, "highest_plasma_frequency_eV": 3.68, "resistivity_times_mean_free_path_along_best_axis_1e-16_ohm_m2": 16.4, "resistivity_times_mean_free_path_along_worst_axis_1e-16_ohm_m2": 32.9}, "ground_state": {"method": "r²SCAN", "program": "dft", "energy_above_hull_meV_per_atom": 57, "magnetic_order": "none"}, "notes_on_the_results": {"notes": ["The plasma frequency is 3.68 eV along b, 3.14 at 12° from a and 2.56 at 12° from the normal to the ab plane, with a root mean square of 3.16. On their own k-mesh, these sums have 0.51 states per eV and atom at the Fermi level.", "The resistivity times λ is 16.4 × 10⁻¹⁶ Ω m² along b, 21.9 at 11° from a and 32.9 at 11° from the normal to the ab plane, with a harmonic mean of 21.9."]}, "run_times": {"this_property": ["r²SCAN single point with band energies, 5 runs (8 atoms, 240 k-points): from 9 s (bands at 113 k-points) to 17 s (bands at 793 k-points) on 16 vCPUs (AMD EPYC), summing to 66 s.", "BoltzTraP2, band interpolation and Boltzmann transport, 3 runs (8 atoms, 4 bands): from 3 s (298 irreducible k-points) to 4 s (793 irreducible k-points) on 4 vCPUs (AMD EPYC), summing to 11 s.", "Together these used 18 vCPU-minutes."]}}